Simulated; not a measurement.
{"formula": "YAg2GaS4", "space_group": "P1", "property": "point defect", "of": {"defect": "Si on Ga's site", "site": ["Ga", "1a", 0.9695, 0.5799, 0.5732]}, "method": {"name": "r²SCAN supercell at one k-point, searched from several starting structures in PBEsol, corrected for its size, and set against HSE06's band edges", "program": "VASP 6.6.1, with our DFT code for the band edges and the permittivity, and pydefect 0.10.1 for the correction"}, "notes": ["Only the nearest neighbours are listed, so longer bonds may be left out.", "The remaining notes are on the crystal's structure and ground state.", "r²SCAN puts Cu's and Ag's filled d levels too high, so such a compound's gap is typically 0.6 to 1.1 eV too narrow, and can close."], "caution": "Some of these results are doubtful; see the notes after them.", "structure": {"cell": {"a": 7.535, "b": 7.786, "c": 7.801, "alpha": 103.25, "beta": 109.99, "gamma": 112.96}, "sites": [["Ag", "1a", 0, 0, 0], ["Ag", "1a", 0.2212, 0.9388, 0.4368], ["Ag", "1a", 0.4782, 0.1818, 0.1636], ["Ag", "1a", 0.7244, 0.4127, 0.9578], ["Y", "1a", 0.3793, 0.5927, 0.9736], ["Y", "1a", 0.8565, 0.0787, 0.4417], ["Ga", "1a", 0.4332, 0.5495, 0.5205], ["Ga", "1a", 0.9695, 0.5799, 0.5732], ["S", "1a", 0.2873, 0.372, 0.1832], ["S", "1a", 0.3479, 0.3088, 0.6533], ["S", "1a", 0.3521, 0.7784, 0.6914], ["S", "1a", 0.4241, 0.8868, 0.2559], ["S", "1a", 0.812, 0.7776, 0.6268], ["S", "1a", 0.8255, 0.7899, 0.1558], ["S", "1a", 0.8793, 0.3556, 0.2738], ["S", "1a", 0.929, 0.3911, 0.7578]], "relaxed_in": "r²SCAN", "starting_structure": "a calculated one from the Alexandria database"}, "values": {"host_band_gap_eV": 1.76, "stable_charges": [1, -1], "transition_levels": [{"charges": "+1/-1", "above_valence_band_eV": 1.27, "below_conduction_band_eV": 0.48}], "formation_energy_with_fermi_level_at_valence_band_top_eV": {"+1": -0.5, "0": 0.88, "-1": 2.05}, "formation_energy_with_fermi_level_in_mid_gap_eV": 0.38, "growth_for_these_energies": {"favours_the_defect": "most", "chemical_potentials_from_elements_at_0_K_eV": {"Si": -1.51, "Ga": -1.56}, "in_equilibrium_with": ["the phases into which the crystal would decompose, in its place", "elemental Ag", "solid AgGaS₂ from the Materials Project", "solid YAgS₂ (structure by analogy)", "solid Y₂S₃ (structure by analogy)", "solid Ag₈SiS₆ from the Materials Project"]}, "capture_of_a_carrier": {"charge_before": -1, "captures": "hole", "zero_phonon_line_eV": 1.17, "relaxation_energy_eV": 0.67, "mean_phonon_energy_meV": 17, "huang_rhys_factor": 39.8, "classical_barrier_to_nonradiative_capture_eV": 0.09, "emission_peak_if_radiative_eV": 0.49, "emission_width_at_300_K_eV": 0.45}}, "ground_state": {"method": "r²SCAN", "program": "our DFT code", "energy_above_hull_meV_per_atom": 92, "magnetic_order": "none"}, "notes_on_the_results": {"notes": ["Charges from +1 to −1 were calculated, in a supercell of 64 atoms whose images lie 12.2 Å apart. There, at one mean-value k-point, away from Γ, VASP relaxed 13 defect structures with PBEsol, and then, with r²SCAN, the best at each charge that the defect held. A relaxation stops, often at its first step in the second functional, once it is predicted to gain under 4 meV more in the first or 8 meV in the second, and that gain is counted. One that runs out of steps may have up to 50 meV left. The size correction (after Kumagai and Oba) uses a static permittivity of 10.6 to 13.5 by axis. Of two sites it is on the one that is lowest at a charge of +1, by 0.41 eV in PBEsol. Its other charges were started only there, and on another site its levels may differ.", "Aligned by the mean electrostatic potential, HSE06's valence-band top lies 0.44 eV below r²SCAN's, and its conduction-band bottom 0.18 eV above r²SCAN's, whose gap is 1.14 eV with the supercell's settings. Unless it is said below, a deep level stays put while those edges move, so its depth changes by that edge's shift.", "The level (+1/−1) takes more than one electron at once (negative U), and there the charge 0 lies 0.11 eV higher.", "At a charge of +1, it has 4 S at 2.11 to 2.20 Å, where Ga had 4 S at 2.26 to 2.37 Å. At a charge of −1, it has 4 S at 2.11 to 2.18 Å, where Ga had 4 S at 2.26 to 2.37 Å, and lies 0.4 Å off the site, and one S atom has moved 1.0 Å off its site.", "These energies put the crystal 92 meV per atom above its competing phases of other formulas, so it is taken as level with them, which narrows the chemical potentials' range or fixes them.", "At a charge of −1 the defect can capture a hole from the valence-band top, which frees 1.17 eV. The atoms then move, by 6.2 amu^½ Å in mass-weighted distance, and give 0.67 eV to phonons, so the emission peaks at 0.49 eV. Of that relaxation, 0.09 eV is the correction for the cell's size, mostly for the ions' polarisation beyond it. The motion and its forces are only those within the cell. By the forces that set off that motion, the phonons' mean energy is 17 meV, and so the Huang–Rhys factor is 40. That makes the band 0.25 eV wide at half its height in the cold, and 0.45 eV at 300 K. The two states' parabolas cross 0.09 eV up, which is the classical barrier to capture without light. Any error in HSE06's gap passes into these energies. This capture is at the level (0/−1), 1.17 eV above the valence-band top and 0.59 eV below the conduction-band bottom. That isn't among the levels above, since the state at a charge of 0 misses being stable by 0.11 eV where it comes nearest. In that state, with one unpaired electron and 44% of the atoms' spin on one Ga, it has 4 S at 2.12 to 2.18 Å, where Ga had 4 S at 2.26 to 2.37 Å, and lies 0.3 Å off the site, and one S atom has moved 0.9 Å off its site. Stiff modes rule the phonons' mean energy, so the Huang–Rhys factor is a lower bound. In our tests in GaN, this method's emission peaks were 0.15 to 0.9 eV too low.", "With the Fermi level less than 0.50 eV above the valence-band top its energy is below zero, so it would form until it had pushed the Fermi level back. No growth is in equilibrium with so unstable a crystal. Its own atoms' chemical potentials are on average 0.09 eV higher than those that are used, and one element's may be many times that, which would shift the formation energies, but not the levels."], "on_the_method": {"known_error": "Twenty donors' levels were 0.15 eV from measured ones on average, but the seven deeper than 0.1 eV were 0.4 off and the worst 1.4; formation energies were 0.5 eV off for Schottky and Frenkel pairs, nearly all in halides, and a like calculation of neutral oxygen vacancies was 0.8 eV off."}}, "run_times": {"this_property": ["Our DFT code, r²SCAN single point (16 atoms, 3×3×3 k-mesh): 25 s on 4 vCPUs (Intel Xeon).", "Our DFT code, HSE06 single point (16 atoms, 48 k-points): 3.5 min on 32 vCPUs (Intel Xeon).", "Our DFT code, r²SCAN single point with band energies (16 atoms, 4×4×4 k-mesh, bands at 4 k-points): 21 s on 16 vCPUs (Intel Xeon).", "Our DFT code, r²SCAN DFPT Γ-point phonons, permittivity and Born charges with their ground state (16 atoms, 4×4×4 k-mesh, further k-points of its own for the field's response): 5.7 min on 16 vCPUs (Intel Xeon).", "pydefect, finite-size charge corrections, 16 runs: 2 to 3 s each on 4 vCPUs, summing to 40 s.", "Its runs, timed or not, include those on the perfect crystal, and any on an element, but not those behind its hull of competing phases."]}}